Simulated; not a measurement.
{"formula": "Ca2LaPt9", "space_group": "R-3m", "property": "Bader charges", "method": {"name": "r²SCAN, with Bader's analysis of the density", "program": "our DFT code", "known_error": "In our tests on over 100 crystals, our DFT code's and VASP's mean charges of an element differed by 0.01 e in the median, and by about 0.3 e at most, in perchlorates, where our DFT code's match a calculation with all the electrons."}, "notes": ["Sites are numbered by element in the order of the structure's list, and are given only where an element's atoms differ by 0.05 e or more.", "A Bader charge is not an oxidation state: in a salt it's usually smaller, and in an alloy it also counts how the atoms share the space.", "Our own script averages the atoms' charges, and gives any maximum of the density on a bond between two like atoms of a non-metal or metalloid to those atoms.", "Electrons between the atoms, as in an electride, count as an atom's unless the density has a maximum there.", "The values leave out spin–orbit coupling."], "structure": {"cell": {"a": 5.4, "c": 26.542}, "sites": [["Ca", "6c", 0, 0, 0.1425], ["La", "3a", 0, 0, 0], ["Pt", "3b", 0, 0, 0.5], ["Pt", "6c", 0, 0, 0.3326], ["Pt", "18h", 0.1653, 0.8347, 0.2486]], "relaxed_in": "r²SCAN", "starting_structure": "a calculated one from the Open Quantum Materials Database"}, "values": {"mean_charges_e": {"Ca": 1.43, "La": 1.76, "Pt": -0.51}, "charges_of_unlike_sites_e": {"Pt1": -0.6, "Pt2": -0.42, "Pt3": -0.53}, "mean_basin_volumes_Å3": {"Ca": 12.7, "La": 20.0, "Pt": 19.8}}, "ground_state": {"method": "r²SCAN", "program": "our DFT code", "energy_above_hull_meV_per_atom": 1, "magnetic_order": "none"}, "run_times": {"this_property": ["Our DFT code, r²SCAN single point with Bader charges (12 atoms, 500 k-points): 41 s on 4 vCPUs (AMD EPYC)."]}}